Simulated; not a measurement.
{"formula": "Li5Hg4Pb", "space_group": "P4/mmm", "property": "plasma frequency and Fermi velocity", "method": {"name": "r²SCAN", "program": "The DFT code and BoltzTraP2 26.3.1", "known_error": "In our tests on 28 metals, its plasma frequencies missed the measured ones by 13% in the median and were mostly too high, most of all in the magnets Fe and FeSn, at 1.7 and 2.6 times the measured."}, "notes": ["BoltzTraP2 interpolated the bands from 1848 irreducible k-points. The sums over the Fermi surface are at 300 K, without spin–orbit coupling. The plasma frequency is Drude's, unscreened. All electrons are taken to have one mean free path λ, which isn't calculated. Correlations that make electrons heavier are left out."], "values": {"plasma_frequency_eV": 7.17, "rms_fermi_velocity_1e5_m_per_s": 11.0, "resistivity_times_mean_free_path_1e-16_ohm_m2": 11.1, "lowest_plasma_frequency_eV": 5.37, "highest_plasma_frequency_eV": 7.92, "resistivity_times_mean_free_path_along_best_axis_1e-16_ohm_m2": 9.36, "resistivity_times_mean_free_path_along_worst_axis_1e-16_ohm_m2": 18.0}, "structure": {"cell": {"a": 3.308, "c": 17.188}, "sites": [["Li", "1a", 0, 0, 0], ["Li", "2g", 0, 0, 0.1921], ["Li", "2g", 0, 0, 0.3836], ["Hg", "2h", 0.5, 0.5, 0.0954], ["Hg", "2h", 0.5, 0.5, 0.2867], ["Pb", "1d", 0.5, 0.5, 0.5]], "relaxed_in": "r²SCAN", "starting_structure": "a calculated one from the Open Quantum Materials Database"}, "ground_state": {"method": "r²SCAN", "program": "dft", "energy_above_hull_meV_per_atom": 4, "magnetic_order": "none"}, "notes_on_the_results": {"notes": ["The plasma frequency is 7.92 eV in the ab plane and 5.37 along c, with a root mean square of 7.17. On their own k-mesh, these sums have 0.30 states per eV and atom at the Fermi level.", "The resistivity times λ is 9.36 × 10⁻¹⁶ Ω m² in the ab plane and 18.0 along c, with a harmonic mean of 11.1."]}, "run_times": {"this_property": ["r²SCAN single point with band energies (10 atoms, 288 k-points, bands at 56 k-points): 12 s on 4 vCPUs (AMD EPYC).", "r²SCAN single point with band energies, 8 runs (10 atoms, 288 k-points): from 5 s (bands at 128 k-points) to 36 s (bands at 1,848 k-points) on 16 vCPUs, summing to 2.1 min.", "BoltzTraP2, band interpolation and Boltzmann transport, 5 runs (10 atoms, 6 bands): from 10 s (304 irreducible k-points) to 28 s (1,848 irreducible k-points) on 4 vCPUs (AMD EPYC), summing to 79 s.", "Together these used 40 vCPU-minutes."]}}